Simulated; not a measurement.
{"formula": "TiWN2", "space_group": "P4/mmm", "property": "orbital make-up of the electronic states", "method": {"name": "r²SCAN, with Löwdin's projections of the states", "program": "our DFT code", "known_error": "In our tests on 61 crystals, our DFT code and VASP agreed within 0.05 eV on a centre and 1 point on a share nine times in ten, but another choice of orbitals often changes a share by 10 to 60% of itself, and typically moves a centre by 0.1 eV, or by 0.3 for an early metal's d and 0.7 for a metal's p."}, "notes": ["Our DFT code projects the states on free atoms' orbitals, made orthogonal by Löwdin's method, and our own script averages over energy, so counts and shares are approximate.", "A shell's centre is the mean energy of the middle 80% of its filled states, over all its element's atoms, and its marks are the means around their 10% and 90% points. Its count includes its share of the bonds, so a formally empty shell has one too.", "What a shell has below the lowest energy that is counted, as in the 2s bands of N, O and F, is left out, so its count can be short.", "Energies are from the Fermi level, and states are counted down to −12 eV. A shell may have gaps between its marks, so its centre is a mean and needn't be a level. Weight in a distant band can pull a mark far out, and the centre too.", "Densities of states are of both spins, and are converged to about 5%, except beside narrow peaks and in dips. Those at the Fermi level are averaged over about 0.1 eV, so beside a steep edge they take in its tail.", "The rest of the states lies in shells that aren't named, such as most elements' outer s, or in no orbital, as between the atoms. Most metals' empty p shells aren't projected on, so their neighbours' counts and shares take in part of that weight.", "These states are calculated without spin–orbit coupling, which would split W 5d."], "structure": {"cell": {"a": 3.027, "c": 4.275}, "sites": [["Ti", "1a", 0, 0, 0], ["W", "1d", 0.5, 0.5, 0.5], ["N", "1b", 0, 0, 0.5], ["N", "1c", 0.5, 0.5, 0]], "relaxed_in": "r²SCAN", "starting_structure": "an ordered model of a disordered alloy, made by putting other elements into a structure from the Materials Project or the Crystallography Open Database and relaxing it with the learned potential PET-OMat"}, "values": {"filled_shells": {"Ti 3d": {"electrons_per_atom": 2.6, "centre_eV": -3.99, "lower_mark_eV": -7.6, "upper_mark_eV": -0.4}, "W 5d": {"electrons_per_atom": 4.2, "centre_eV": -4.72, "lower_mark_eV": -8.5, "upper_mark_eV": -0.5}, "N 2p": {"electrons_per_atom": 4.2, "centre_eV": -6.66, "lower_mark_eV": -8.7, "upper_mark_eV": -3.6}}, "states_at_the_fermi_level_per_eV_per_atom": 0.5, "mean_states_per_eV_per_atom_in_ranges_from_the_fermi_level": {"−1.5 to 0 eV": 0.39, "−0.3 to 0 eV": 0.48, "0 to 0.3 eV": 0.55, "0 to 1.5 eV": 0.81}, "shares_at_the_fermi_level_percent": {"W 5d": 47, "Ti 3d": 36, "N 2p": 14, "the rest": 3}, "states_at_the_fermi_level_per_eV_per_atom_of_its_element": {"Ti 3d": 0.72, "W 5d": 0.94, "N 2p": 0.14}}, "ground_state": {"method": "r²SCAN", "program": "our DFT code", "energy_above_hull_meV_per_atom": 317, "magnetic_order": "none"}, "notes_on_the_results": {"notes": ["Within 1.5 eV of the Fermi level the density of states, per eV and atom and averaged over about 0.1 eV, is highest (1.36) at the upper end of that range. Within 1.5 eV of the Fermi level it is lowest (0.30) at the lower end of that range."]}, "run_times": {"this_property": ["Our DFT code, r²SCAN single point with density of states (4 atoms, 1,152 k-points, 7,260-point k-mesh for the density of states): 10 s on 4 vCPUs (AMD EPYC)."]}}